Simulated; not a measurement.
{"formula": "Y2ZrRu", "space_group": "Imm2", "property": "electric field gradients and quadrupole couplings", "method": {"name": "r²SCAN", "program": "dft", "known_error": "In our tests on 74 crystals, 83 quadrupole couplings of various elements lay typically 10% from the measured ones, and within 25% four times in five, though small ones can be far off."}, "notes": ["The gradients are for atoms at rest. Vzz is the tensor's principal value of largest size. A coupling is the size of eQVzz/h, for the isotope's tabulated quadrupole moment Q (Stone, IAEA, INDC(NDS)-0833, 2021). A site's number counts its element's sites in the structure's order."], "caution": "Some of these results are doubtful; see the notes after them.", "values": {"sites": {"Y1": {"Vzz_1e21_V_per_m2": 5.45, "asymmetry": 0.18}, "Y2": {"Vzz_1e21_V_per_m2": -5.54, "asymmetry": 0.18}, "Zr": {"Vzz_1e21_V_per_m2": 7.55, "asymmetry": 0.18, "isotope": "91Zr", "quadrupole_coupling_size_MHz": 32.1, "highest_NQR_line_MHz": 9.58}, "Ru": {"Vzz_1e21_V_per_m2": -11.3, "asymmetry": 0.52, "Vzz_axis": "along b", "isotope": "101Ru", "quadrupole_coupling_size_MHz": 126, "highest_NQR_line_MHz": 36.1}}}, "structure": {"cell": {"a": 3.506, "b": 5.241, "c": 10.519}, "sites": [["Y", "2a", 0, 0, 0], ["Y", "2b", 0, 0.5, 0.2035], ["Zr", "2a", 0, 0, 0.4002], ["Ru", "2b", 0, 0.5, 0.7185]], "relaxed_in": "r²SCAN", "starting_structure": "a calculated one from the Alexandria database"}, "ground_state": {"method": "r²SCAN", "program": "dft", "energy_above_hull_meV_per_atom": 116, "magnetic_order": "none"}, "notes_on_the_results": {"notes": ["By Löwdin's projections, Ru's d orbitals hold 7.51 electrons, and dxy + dx²−y² − (dxz + dyz)/2 − dz² is −0.05, with z along the axis of Vzz. These counts move charge from anions to cations, so they compare only between sites with like neighbours, and to about 0.03 electron. A positive imbalance makes Vzz more positive, but uneven p orbitals, which aren't counted, often outweigh it.", "At Y1, Y2 and Zr, a coarser mesh of k-points may change the gradient by up to a quarter, or by 0.04 × 10²¹ V/m² where it is small."]}, "run_times": {"this_property": ["r²SCAN single point with electric field gradients, 2 runs (4 atoms): 16 s (4,096 k-points) and 30 s (11,664 k-points) on 16 vCPUs (AMD EPYC).", "r²SCAN single point (4 atoms, 2,560 k-points): 42 s on 4 vCPUs (AMD EPYC).", "Together these used 15 vCPU-minutes."]}}